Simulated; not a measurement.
{"formula": "Sr6Bi2Al12O27", "space_group": "R3", "property": "orbital make-up of the electronic states", "method": {"name": "r²SCAN, with Löwdin's projections of the states", "program": "our DFT code", "known_error": "In our tests on 61 crystals, our DFT code and VASP agreed within 0.05 eV on a centre and 1 point on a share nine times in ten, but another choice of orbitals often changes a share by 10 to 60% of itself, and typically moves a centre by 0.1 eV, or by 0.3 for an early metal's d and 0.7 for a metal's p."}, "notes": ["Our DFT code projects the states on free atoms' orbitals, made orthogonal by Löwdin's method, and our own script averages over energy, so counts and shares are approximate.", "A shell's centre is the mean energy of the middle 80% of its filled states, over all its element's atoms, and its marks are the means around their 10% and 90% points. Its count includes its share of the bonds, so a formally empty shell has one too.", "What a shell has below the lowest energy that is counted, as in the 2s bands of N, O and F, is left out, so its count can be short.", "Energies are from the valence-band top, and states are counted down to −12 eV, or −17 for Bi 6s. A shell may have gaps between its marks, so its centre is a mean and needn't be a level. Weight in a distant band can pull a mark far out, and the centre too.", "The shares of the highest filled and the lowest empty state are means over any states that are degenerate with them. Those within 0.3 eV can differ, since a flatter band nearby can outweigh that state.", "The rest of the states lies in shells that aren't named, such as most elements' outer s, or in no orbital, as between the atoms. Most metals' empty p shells aren't projected on, so their neighbours' counts and shares take in part of that weight.", "The empty d shell of Sr is projected on for the shares, and not for the counts.", "The d shell of Sr is wide enough to take in part of the neighbours' states, so its weight in the filled states can be too high.", "These states are calculated without spin–orbit coupling, which would split Bi 6p.", "The remaining notes are on the crystal's structure and ground state.", "With spin–orbit coupling a gap in r²SCAN is usually too narrow, so it needn't be nearer the real one than the gap without."], "caution": "The crystal's structure or ground state is in some doubt; see the notes after the results.", "structure": {"cell": {"a": 17.777, "c": 7.138}, "sites": [["Sr", "9b", 0.0815, 0.5201, 0], ["Sr", "9b", 0.1923, 0.7762, 0.8184], ["Bi", "3a", 0, 0, 0.0124], ["Bi", "3a", 0, 0, 0.4345], ["Al", "9b", 0.0202, 0.2809, 0.9578], ["Al", "9b", 0.0721, 0.686, 0.1866], ["Al", "9b", 0.0775, 0.878, 0.7805], ["Al", "9b", 0.1959, 0.0772, 0.7059], ["O", "9b", 0.0138, 0.7322, 0.2828], ["O", "9b", 0.0287, 0.1475, 0.6342], ["O", "9b", 0.0554, 0.593, 0.3053], ["O", "9b", 0.062, 0.3841, 0.8606], ["O", "9b", 0.0765, 0.5147, 0.6252], ["O", "9b", 0.0912, 0.0027, 0.2268], ["O", "9b", 0.1303, 0.391, 0.5082], ["O", "9b", 0.1499, 0.1226, 0.8608], ["O", "9b", 0.1836, 0.7649, 0.1881]], "relaxed_in": "r²SCAN", "starting_structure": "a calculated one from the Materials Project"}, "values": {"filled_shells": {"Bi 6s": {"electrons_per_atom": 1.7, "centre_eV": -8.09, "lower_mark_eV": -9.4, "upper_mark_eV": -0.9}, "Bi 6p": {"electrons_per_atom": 1.4, "centre_eV": -2.92, "lower_mark_eV": -4.1, "upper_mark_eV": -0.9}, "Al 3p": {"electrons_per_atom": 0.7, "centre_eV": -3.48, "lower_mark_eV": -4.6, "upper_mark_eV": -2.0}, "O 2p": {"electrons_per_atom": 5.2, "centre_eV": -2.37, "lower_mark_eV": -4.6, "upper_mark_eV": -1.0}}, "shares_within_0.3_eV_of_the_valence_band_top_percent": {"O 2p": 76, "Bi 6s": 11, "Bi 6p": 9, "Sr 4d": 1, "Al 3p": 1, "the rest": 2}, "shares_within_0.3_eV_of_the_conduction_band_bottom_percent": {"Bi 6p": 49, "O 2p": 18, "Al 3p": 7, "Sr 4d": 4, "the rest": 22}, "shares_of_the_highest_filled_state_percent": {"O 2p": 76, "Bi 6s": 12, "Bi 6p": 8, "Sr 4d": 2, "Al 3p": 1, "the rest": 1}, "shares_of_the_lowest_empty_state_percent": {"Bi 6p": 44, "O 2p": 16, "Al 3p": 6, "Sr 4d": 3, "the rest": 31}}, "ground_state": {"method": "r²SCAN", "program": "our DFT code", "energy_above_hull_meV_per_atom": 0, "magnetic_order": "none"}, "notes_on_the_results": {"notes": ["The remaining notes are on the crystal's structure and ground state.", "The ground state's band edges weren't searched for again with spin–orbit coupling, so its gap with that may be too wide.", "Without spin–orbit coupling, a wide gap in r²SCAN of an oxide of Bi is typically within about 10% of the measured edge of absorption."]}, "run_times": {"this_property": ["Our DFT code, r²SCAN single point with density of states, 2 runs (47 atoms, 4×4×4 k-mesh, 9×9×9 k-mesh for the density of states): 5.4 to 5.8 min each on 16 vCPUs (AMD EPYC).", "Of these, the runs added for the analysis of the shells (methods run: r²SCAN) used 92 vCPU-minutes.", "Of these, the runs added for the analysis of the band edges (methods run: r²SCAN) used 87 vCPU-minutes.", "A calculation may also rest on runs that weren't added for it."]}}